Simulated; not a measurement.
{"formula": "TiVZn4", "space_group": "P4/mmm", "property": "relaxed structure and formation energy", "method": {"name": "r²SCAN", "program": "dft", "known_error": "On magnetic metals in our tests, it missed measured formation enthalpies by 0.08 eV per atom and volumes by 2% on average. Its competing phases and elements may have used any of our builds. Put on one zero, their energies agreed within 0.13 meV per atom in nine of ten, but about one magnetic run in fifty ended in another state."}, "notes": ["A learned potential took the relaxation's first steps, and DFT finished it. No distortion of lower symmetry was looked for, except any that an order of spins or orbitals brings, so the crystal may be unstable against one.", "The hull is built from a list of measured and predicted phases of these elements, in the same method. Most of those were relaxed by a learned potential and then loosely by DFT, which in a few left the potential's cell as it was.", "In our tests the cohesive energies of 22 transition metals missed by 0.4 eV per atom on average, and a compound carries its elements' errors in proportion.", "The states at the Fermi level are averaged over about 0.1 eV.", "A label such as Zn1 counts that element's sites, in the structure's order.", "The formation energy is relative to ω-Ti (lower in r²SCAN than its usual form), bcc V and hcp Zn.", "Our list of phases has no other structure of this formula, so none was compared.", "r²SCAN can give a metal moments that are too large, or that the real one lacks, and can choose the wrong order."], "caution": "Some of these results are doubtful; see the notes after them.", "structure": {"cell": {"a": 2.747, "c": 11.292}, "sites": [["Ti", "1a", 0, 0, 0], ["V", "1d", 0.5, 0.5, 0.5], ["Zn", "2g", 0, 0, 0.335], ["Zn", "2h", 0.5, 0.5, 0.1749]], "relaxed_in": "r²SCAN", "before_relaxation": {"source": "a calculated one from the Alexandria database", "space_group": "P4/mmm", "cell": {"a": 2.778, "c": 11.277}, "sites": [["Ti", "1a", 0, 0, 0], ["V", "1d", 0.5, 0.5, 0.5], ["Zn", "2g", 0, 0, 0.3359], ["Zn", "2h", 0.5, 0.5, 0.1737]]}}, "values": {"formation_energy_eV_per_atom": -0.141, "energy_above_hull_meV_per_atom": 64, "cohesive_energy_eV_per_atom": 2.68, "band_gap_eV": 0.0, "states_at_fermi_level_per_eV_per_atom": 0.31, "unenhanced_sommerfeld_coefficient_mJ_per_K2_per_mol_of_atoms": 0.73, "density_g_per_cm3": 7.02, "volume_Å3_per_atom": 14.2, "magnetic_order": "ferrimagnetic", "kind_of_order_is_decided_in_this_method": true, "net_moment_μB_per_formula_unit": 0.0, "dimensions_of_bonding": 3, "is_polar": false, "nearest_neighbours_Å": {"Zn–Zn": 2.65, "V–Zn": 2.69, "Ti–Ti": 2.75}, "neighbours": {"Ti": "4 Ti at 2.75 Å and 8 Zn at 2.77 Å [cuboctahedron]", "V": "8 Zn at 2.69 Å and 4 V at 2.75 Å [cuboctahedron]", "Zn1": "8 Zn (4 at 2.65 and 4 at 2.75 Å) and 4 V at 2.69 Å [cuboctahedron]", "Zn2": "8 Zn (4 at 2.65 and 4 at 2.75 Å) and 4 Ti at 2.77 Å [cuboctahedron]"}, "lowest_mixture_of_other_formulas": [{"formula": "TiZn2", "space_group": "P6_3/mmc", "share_of_atoms": 0.5, "formation_energy_eV_per_atom": -0.29, "structure_is_from": "the Materials Project"}, {"formula": "VZn2", "space_group": "I4/mmm", "share_of_atoms": 0.5, "formation_energy_eV_per_atom": -0.12, "structure_is_from": "Alexandria"}], "energy_above_that_mixture_meV_per_atom": 64}, "notes_on_the_results": {"notes": ["Its opposed Ti and V moments are equal, as in an antiferromagnet, and it counts as ferrimagnetic only because the cell that was calculated lacks the symmetry that relates their sites in the structure that is given.", "In its magnetic order, a distortion shifts atoms by up to 0.02 Å, which is averaged out in the structure that is given."]}, "run_times": {"relaxation_and_ground_state": ["The learned potential PET-OMat, first guess at the structure, which DFT may not use (6 atoms): 9 s on 4 vCPUs (Intel Xeon).", "r²SCAN single point, 3 runs (spin-polarised): from 69 s (6 atoms, 98 k-points) to 2.6 min (12 atoms, 256 k-points, light settings) on 4 vCPUs (AMD EPYC), summing to 6.2 min.", "r²SCAN relaxation, 6 runs (spin-polarised): from 11 s (6 atoms, 484 k-points, 6 steps) to 83 s (24 atoms, 270 k-points, 5 steps) on 16 vCPUs (AMD EPYC), summing to 3.3 min.", "r²SCAN single point, 6 runs: from 7 s (6 atoms, 512 k-points, light settings) to 20 s (6 atoms, 972 k-points, spin-polarised) on 4 vCPUs (AMD EPYC), summing to 91 s.", "r²SCAN single point, 7 runs (spin-polarised): from 9 s (12 atoms, 256 k-points, light settings) to 65 s (24 atoms, 270 k-points) on 16 vCPUs (AMD EPYC), summing to 3.5 min.", "r²SCAN single point with band energies (24 atoms, 270 k-points, bands at 129 k-points, spin-polarised): 95 s on 16 vCPUs (AMD EPYC).", "Together these used 2.8 vCPU-hours."]}}